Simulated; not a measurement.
{"formula": "La2Pd3PtSb4", "space_group": "P-4m2", "property": "electric field gradients and quadrupole couplings", "method": {"name": "r²SCAN", "program": "our DFT code", "known_error": "These runs use's own PAW data, which differ from the ground state's."}, "notes": ["The gradients are for atoms at rest. Vzz is the tensor's principal value of largest size. A coupling is the size of eQVzz/h, for the isotope's tabulated quadrupole moment Q (Stone, IAEA, INDC(NDS)-0833, 2021). A site's number counts its element's sites in the structure's order.", "Spin–orbit coupling is left out, which can move the gradients at and beside Pt and Sb. In our tests it moved some heavy elements' by next to nothing, and Bi's in Bi₂Se₃ by over half.", "We haven't compared a gradient at Pt with measurement, so the known error doesn't cover it."], "caution": "Some of these results are doubtful; see the notes after them.", "values": {"sites": {"La": {"Vzz_1e21_V_per_m2": -0.36, "asymmetry": 0.92, "isotope": "139La", "quadrupole_coupling_size_MHz": 1.8, "highest_NQR_line_MHz": 0.35}, "Pd1": {"Vzz_1e21_V_per_m2": -1.7, "asymmetry": 0.0, "isotope": "105Pd", "quadrupole_coupling_size_MHz": 27.1, "highest_NQR_line_MHz": 8.12}, "Pd2": {"Vzz_1e21_V_per_m2": -0.98, "asymmetry": 0.1, "isotope": "105Pd", "quadrupole_coupling_size_MHz": 15.7, "highest_NQR_line_MHz": 4.7}, "Pt": {"Vzz_1e21_V_per_m2": -5.91, "asymmetry": 0.0, "Vzz_axis": "along c"}, "Sb1": {"Vzz_1e21_V_per_m2": -19.7, "asymmetry": 0.0, "isotope": "121Sb", "quadrupole_coupling_size_MHz": 258, "highest_NQR_line_MHz": 77.4}, "Sb2": {"Vzz_1e21_V_per_m2": -19.8, "asymmetry": 0.0, "isotope": "121Sb", "quadrupole_coupling_size_MHz": 259, "highest_NQR_line_MHz": 77.8}, "Sb3": {"Vzz_1e21_V_per_m2": 3.3, "asymmetry": 0.81, "isotope": "121Sb", "quadrupole_coupling_size_MHz": 43.4, "highest_NQR_line_MHz": 11.8}}}, "structure": {"cell": {"a": 4.698, "c": 10.412}, "sites": [["La", "2g", 0, 0.5, 0.2398], ["Pd", "1a", 0, 0, 0], ["Pd", "2g", 0, 0.5, 0.6237], ["Pt", "1b", 0.5, 0.5, 0], ["Sb", "1c", 0.5, 0.5, 0.5], ["Sb", "1d", 0, 0, 0.5], ["Sb", "2g", 0, 0.5, 0.8734]], "relaxed_in": "r²SCAN", "starting_structure": "a calculated one from the Alexandria database"}, "ground_state": {"method": "r²SCAN", "program": "our DFT code", "energy_above_hull_meV_per_atom": 23, "magnetic_order": "none"}, "notes_on_the_results": {"notes": ["By Löwdin's projections in our DFT code, Pt's d orbitals hold 9.12 electrons, and dxy + dx²−y² − (dxz + dyz)/2 − dz² is +0.03, with z along the axis of Vzz. These counts move charge from anions to cations, so they compare only between sites with like neighbours, and to about 0.03 electron. A positive imbalance makes Vzz more positive, but uneven p orbitals, which aren't counted, often outweigh it.", "The gradient at Pd1, Pd2 and Pt is what is left of large parts that cancel. In our repeats of gradients over 0.3 × 10²¹ V/m² that passed our other checks, our DFT code's and VASP's sizes differed by over a quarter at 3 of 36 sites of Pd.", "At La, Pd1, Pd2, Sb1, Sb2 and Sb3, a coarser mesh of k-points may change the gradient by up to a quarter, or by 0.04 × 10²¹ V/m² where it is small.", "Where the asymmetry is near 1, Vzz's sign and axis say little."]}, "run_times": {"this_property": ["Our DFT code, r²SCAN single point with electric field gradients (10 atoms, 1,690 k-points): 2.0 min on 4 vCPUs (Intel Xeon).", "Our DFT code, r²SCAN single point with electric field gradients on a coarser k-mesh as a check (10 atoms, 784 k-points): 2.3 min on 4 vCPUs (Intel Xeon).", "Our DFT code, r²SCAN single point (10 atoms, 384 k-points): 48 s on 4 vCPUs (AMD EPYC).", "Together these used 20 vCPU-minutes."]}}